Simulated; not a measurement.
{"formula": "Rb2AgBiCl6", "space_group": "I4/m", "property": "refractive index and optical absorption", "method": {"name": "r²SCAN+rVV10 by independent particles, moved to HSE06's gap, without excitons, local fields, phonons or spin–orbit coupling", "program": "dft", "known_error": "In our tests on 54 crystals with direct gaps over 1.2 eV, it missed the refractive index measured below the gap by 3% on average, while Abbe numbers were about a quarter too high, and absorption near the edge was often only half the measured."}, "notes": ["The onsets share the error of HSE06's gap. In our tests on 56 compounds of Tl, Pb or Bi, HSE06 without spin–orbit coupling missed the measured gap by 0.5 eV on average, and was usually too wide.", "Coordinates of k are in the reciprocal axes of the conventional cell.", "The remaining notes are on the crystal's structure and ground state.", "r²SCAN+rVV10 puts Cu's and Ag's filled d levels too high, so such a compound's gap is typically 1 to 2 eV too narrow, and can close.", "With spin–orbit coupling a gap in r²SCAN+rVV10 is usually too narrow, so it needn't be nearer the real one than the gap without."], "caution": "Some of these results are doubtful; see the notes after them.", "values": {"refractive_index_at_long_wavelengths": 1.94, "electronic_permittivity": 3.75, "refractive_index_at_589_nm": 2.02, "refractive_index_at_589_nm_by_polarisation": {"across c": 2.01, "along c": 2.03}, "birefringence_at_long_wavelengths": 0.021, "birefringence_at_589_nm": 0.028, "abbe_number": 15, "onset_of_direct_absorption_at_1_per_μm_eV": 3.96, "onset_above_band_gap_eV": 0.8, "onset_of_direct_absorption_at_10_per_μm_eV": 4.0, "direct_absorption_at_589_nm_per_μm": 0, "efficiency_of_an_ideal_solar_cell_0.5_μm_thick_by_direct_absorption_percent": 0.0}, "structure": {"cell": {"a": 7.328, "c": 10.938}, "sites": [["Rb", "4d", 0, 0.5, 0.25], ["Ag", "2a", 0, 0, 0], ["Bi", "2b", 0, 0, 0.5], ["Cl", "4e", 0, 0, 0.252], ["Cl", "8h", 0.1827, 0.3126, 0]], "relaxed_in": "r²SCAN+rVV10", "starting_structure": "a calculated one from the Open Quantum Materials Database"}, "ground_state": {"method": "r²SCAN+rVV10", "program": "dft", "energy_above_hull_meV_per_atom": 12, "magnetic_order": "none"}, "notes_on_the_results": {"notes": ["Every transition is moved up by 0.73 eV, which makes the least direct gap 3.96 eV, as in HSE06. The band gap in HSE06 is 3.16 eV, and without phonons nothing is absorbed between the two.", "The transition across r²SCAN+rVV10's least direct gap, at a point near k = (0.5, 0.28, 0.44), is allowed: its Kane energy 2|p|²/m is 1.33 eV, as a mean over polarisations (1.9 across c and 0.26 along c).", "Up to 11 eV, the mean ε₂, smoothed by 0.1 eV, has peaks of 7.0 at 4.7 eV, 2.5 at 6.8 eV, 2.2 at 8.1 eV and 3.7 at 10.1 eV.", "Sunlight (AM1.5G) offers 1.2 mA/cm² above the band gap of 3.16 eV, of which a film 500 nm thick on a mirror, with no reflection at its front, absorbs 0.0 by direct transitions. With only the radiative loss of a perfect absorber with that gap, a film's efficiency would be 0.0%. With so indirect a gap a real film also absorbs with a phonon's help, as silicon does, and could be far more efficient.", "Spin–orbit coupling, which is left out, narrows the least direct gap by 1.11 eV, and may move the onsets by as much. A solar cell's efficiency could be far from this one.", "The remaining notes are on the crystal's structure and ground state.", "The crystal's relaxation began in space group P-1 with 10 atoms in the primitive cell, and ended within 0.03 Å of the higher symmetry of space group I4/m."]}, "run_times": {"this_property": ["HSE06 single point with band energies (10 atoms, 36 k-points, bands at 7 k-points): 27 s on 16 vCPUs (Intel Xeon).", "r²SCAN+rVV10 single point with independent-particle optics (10 atoms, 4×4×4 k-mesh, 100 bands, k·p interpolation between the k-points): 87 s on 4 vCPUs (Intel Xeon).", "r²SCAN+rVV10 single point with independent-particle optics (10 atoms, 4×4×4 k-mesh, 1 k-point for the optics, 23 empty bands): 44 s on 4 vCPUs (Intel Xeon).", "Together these used 16 vCPU-minutes."]}}